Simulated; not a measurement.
{"material": "amorphous SiO₂/largely crystalline HfO₂ with an oxide layer of 75% Sc and 25% P", "family": "dipole layers between amorphous silica and largely crystalline hafnia", "design": {"dopant": "P", "codopant": "Sc", "share": 75}, "added_cations_1e14_per_cm2": {"P": 1.81, "Sc": 5.44}, "method": "Learned potentials made this structure. NEP89 quenched the two films, and PET-MAD relaxed them, and then, with every mass set to 25 u, melted the middle of the stack at 5000 K, held it at 3200 K for 4.5 ps, cooled it to 1400 K in 9 ps and then to 100 K, and relaxed it. r²SCAN at 500 eV (PAW, Γ point, dipole correction) then relaxed it for up to 12 steps, towards 0.12 eV/Å. Atoms tagged 0 stayed where the potentials put them, and those tagged 2 moved as one body. The undoped stacks' and crystalline oxides' values were calculated beforehand in the DFT code, with the same PAW files. A threshold shift is the vacuum step of a blank, which is the same stack with a layer of HfO₂, less this stack's. In trials with P alone, no chain of bonds joined the silica to the hafnia in 3 of 16 cells. The shift of such a cell is that of two separate faces with the oxide between them, and not of a bonded gate stack.", "check_against_measurements": "This method missed its check: for six elements, differences between mean shifts were 0.32 V off, where 0.25 was allowed and predicting no change gives 0.44. That supports a large change's direction, and not its size. The other quantities are unchecked. No measured shift was compared for P. Measured with Sc alone, in other stacks: −0.05 V for a whole film of its oxide, with fixed charge taken out (Adachi et al., ECS Transactions 11(4), 157, 2007).", "limits": "There is no silicon channel, gate metal or fixed charge, and the layer was put at the interface by hand. The potentials have no explicit long-range electrostatics. PET-MAD's energies favour large dipoles more than r²SCAN's do, so it probably exaggerates differences between layers. The slab's free faces can set its gap. The melt's height is fixed by an assumed volume for each oxide, which the added thickness mostly repeats.", "note": "This is one small glass. Its step scatters from glass to glass by 0.6 to 1.2 V, depending on the layer, so only the mean of many is a prediction. A state's shares are as the DFT code divides it among the atoms, and another division would give other shares.", "zero_of_the_shifts": "The blank only adds HfO₂ to HfO₂, which should shift nothing, yet its vacuum step lies 0.26 ± 0.05 V from that of the stack with no layer, for an unknown cause. So the zero of these shifts is unsure by about that much, and those from the blank were mostly more negative than the measured ones. This layer's mean shift is negative from the blank and positive from the stack with no layer, so the calculation doesn't show which way it moves a threshold.", "threshold_shift_of_all_cells_V": {"mean": -0.219, "standard_error": 0.077, "cells": 128, "mean_from_the_stack_with_no_layer": 0.046}, "r2SCAN": {"vacuum_step_hafnia_less_silica_eV": -0.965, "slab_gap_eV": 3.936, "highest_filled_state_shares": {"O": 0.95, "Si": 0.0, "Hf": 0.05, "P": 0.0, "Sc": 0.0}, "lowest_empty_state_shares": {"O": 0.26, "Si": 0.01, "Hf": 0.17, "P": 0.0, "Sc": 0.55}, "threshold_shift_V": -0.4, "largest_force_left_eV_per_angstrom": 1.225, "dopants": {"P": {"effective_coordination_number": 3.94, "oxygen_bond_angstrom": 1.541, "share_of_its_oxygens_on_Si": 0.0, "share_of_its_oxygens_on_Hf": 0.5}, "Sc": {"effective_coordination_number": 4.58, "oxygen_bond_angstrom": 2.088, "share_of_its_oxygens_on_Si": 0.35, "share_of_its_oxygens_on_Hf": 0.48}}, "Si_O_Si_bridges": 44, "oxygens_on_one_Si": 8, "O_O_bonds": 0}, "structure_from_the_learned_potentials": {"cell_angstrom": [10.5, 10.5, 29.0], "elements": "O O O O O Si Si O Si Si Si Si O O O O O O Si O O O Si O Si Si O Si Si O O O O O O Si O O O O Si O O O O Si Si Si O O O Si Si Si O O O O O O O Si O O O Si O O Si Si O O Hf O O O Hf Hf O O O O Hf O O Hf O O Hf O Hf O O O Hf O O O O O Hf Hf O O O O O O O Hf O O O O O O O Hf Hf Hf Hf O O O O O Hf O O Hf Hf O O Hf Hf O O Hf Hf O Hf Hf O O P O O Sc O O Sc O O Sc O O O Sc O O O O Sc Sc O P", "tags": "0001110111010010110000111011001110100011000101001010110000100111100011111221121121211121112222111222211222222112111211222111222222121121121112211111111111111111111111", "positions_angstrom": [[0.65, 7.372, 8.565], [7.923, 1.244, 8.794], [8.606, 9.774, 5.781], [2.583, 5.42, 13.455], [3.929, 0.795, 13.23], [8.007, 6.708, 9.912], [7.054, 9.508, 6.224], [6.842, 6.917, 11.009], [8.029, 2.824, 9.162], [5.468, 6.355, 11.583], [3.577, 5.791, 7.156], [4.276, 7.424, 16.204], [9.646, 9.429, 8.089], [1.666, 3.479, 5.229], [8.958, 7.987, 10.057], [0.365, 2.667, 7.327], [0.211, 4.326, 12.241], [2.481, 7.054, 10.641], [6.63, 6.561, 6.959], [2.725, 1.775, 6.85], [2.504, 6.864, 6.557], [7.392, 6.573, 8.404], [3.122, 1.706, 12.19], [1.869, 1.037, 11.394], [6.719, 3.912, 13.113], [6.426, 0.661, 8.531], [5.79, 0.743, 10.041], [9.308, 4.245, 11.397], [10.016, 9.482, 6.52], [9.395, 3.806, 5.456], [9.189, 3.022, 10.307], [8.951, 5.494, 10.425], [4.218, 8.69, 15.17], [0.58, 0.2, 6.338], [6.219, 2.537, 12.367], [1.262, 1.297, 7.34], [8.175, 3.65, 7.769], [7.003, 2.709, 5.53], [6.577, 3.204, 9.891], [4.672, 5.61, 10.402], [0.353, 3.848, 6.18], [1.536, 0.612, 8.769], [5.041, 6.431, 7.248], [4.089, 2.348, 11.03], [3.737, 4.37, 6.41], [3.161, 8.314, 11.4], [5.783, 1.675, 5.839], [3.136, 2.977, 5.845], [8.21, 4.144, 12.579], [4.432, 2.27, 5.112], [2.724, 4.252, 16.177], [7.929, 3.869, 6.183], [3.081, 5.648, 10.135], [1.806, 10.439, 10.206], [6.676, 9.743, 7.796], [6.801, 7.912, 6.054], [5.627, 1.62, 7.474], [6.175, 0.134, 5.397], [4.546, 7.637, 12.062], [0.434, 5.36, 6.797], [0.163, 8.031, 6.104], [10.246, 8.533, 9.283], [0.581, 9.389, 10.367], [5.709, 5.2, 12.725], [3.199, 9.555, 10.343], [0.928, 6.899, 7.01], [2.892, 5.455, 8.587], [7.207, 5.324, 6.072], [5.686, 2.194, 10.84], [1.829, 4.35, 12.444], [2.331, 4.478, 10.921], [2.28, 8.728, 12.672], [8.325, 2.342, 19.8], [1.439, 0.131, 21.875], [10.183, 8.236, 23.885], [6.686, 1.356, 20.246], [3.356, 2.931, 17.721], [3.186, 1.548, 22.359], [10.237, 1.59, 20.09], [7.175, 3.963, 20.224], [6.688, 0.178, 23.83], [2.218, 0.474, 15.502], [10.184, 6.796, 22.362], [3.192, 0.985, 18.084], [3.039, 6.715, 20.272], [5.545, 4.697, 19.415], [4.935, 7.911, 22.071], [10.26, 6.418, 20.224], [1.649, 0.463, 19.585], [6.348, 6.532, 20.17], [4.936, 9.384, 23.46], [8.447, 5.382, 21.876], [3.186, 0.178, 23.831], [8.432, 7.908, 22.074], [1.168, 5.596, 16.27], [8.739, 9.611, 17.331], [6.051, 9.262, 19.686], [6.682, 8.237, 23.888], [4.935, 2.662, 22.068], [6.687, 5.427, 23.831], [4.936, 4.134, 23.459], [10.22, 2.89, 17.602], [9.43, 4.113, 19.04], [10.188, 5.427, 23.835], [3.186, 5.429, 23.833], [3.186, 8.238, 23.886], [8.447, 0.131, 21.876], [1.438, 5.381, 21.876], [10.188, 0.176, 23.833], [10.218, 8.187, 18.146], [0.638, 9.289, 19.404], [8.436, 2.659, 22.073], [5.854, 0.192, 17.643], [10.376, 4.082, 16.122], [1.094, 6.407, 18.091], [1.435, 7.909, 22.075], [6.803, 5.232, 17.907], [1.624, 5.331, 19.711], [3.184, 6.798, 22.36], [6.683, 6.798, 22.362], [1.436, 9.384, 23.461], [6.841, 7.836, 16.215], [5.274, 2.779, 18.446], [0.491, 6.626, 14.424], [4.94, 0.135, 21.875], [10.188, 2.987, 23.883], [8.436, 9.382, 23.461], [6.684, 2.988, 23.884], [1.439, 2.659, 22.071], [1.438, 4.133, 23.46], [8.374, 5.726, 19.716], [3.188, 2.987, 23.885], [9.766, 6.903, 16.418], [4.89, 0.614, 19.495], [6.685, 1.549, 22.36], [3.561, 4.616, 19.011], [1.437, 3.537, 18.528], [8.439, 4.133, 23.46], [4.526, 8.002, 19.766], [3.399, 9.588, 19.772], [6.963, 8.877, 17.878], [10.187, 1.546, 22.359], [4.937, 5.384, 21.874], [8.373, 7.553, 18.762], [0.905, 0.187, 16.202], [9.271, 8.492, 14.414], [0.803, 9.211, 16.591], [6.418, 1.89, 16.706], [10.197, 0.686, 15.379], [0.748, 1.042, 17.544], [8.483, 10.095, 15.39], [3.222, 1.639, 20.343], [2.681, 6.991, 16.025], [4.16, 4.179, 14.801], [8.442, 6.104, 14.515], [4.477, 2.376, 15.889], [8.28, 2.125, 17.762], [2.456, 7.426, 14.035], [6.432, 3.903, 14.722], [6.803, 0.597, 15.247], [4.937, 6.013, 15.595], [2.515, 2.983, 13.07], [4.228, 0.292, 15.069], [6.957, 5.875, 15.978], [4.695, 7.703, 17.766], [9.539, 7.078, 14.875]]}, "structure_after_r2SCAN": {"cell_angstrom": [10.5, 10.5, 29.0], "elements": "O O O O O Si Si O Si Si Si Si O O O O O O Si O O O Si O Si Si O Si Si O O O O O O Si O O O O Si O O O O Si Si Si O O O Si Si Si O O O O O O O Si O O O Si O O Si Si O O Hf O O O Hf Hf O O O O Hf O O Hf O O Hf O Hf O O O Hf O O O O O Hf Hf O O O O O O O Hf O O O O O O O Hf Hf Hf Hf O O O O O Hf O O Hf Hf O O Hf Hf O O Hf Hf O Hf Hf O O P O O Sc O O Sc O O Sc O O O Sc O O O O Sc Sc O P", "tags": "0001110111010010110000111011001110100011000101001010110000100111100011111221121121211121112222111222211222222112111211222111222222121121121112211111111111111111111111", "positions_angstrom": [[0.65, 7.372, 8.565], [7.923, 1.244, 8.794], [8.606, 9.774, 5.781], [1.959, 5.663, 13.515], [3.586, 0.946, 13.236], [7.973, 6.689, 9.92], [7.054, 9.508, 6.224], [6.782, 6.836, 10.991], [7.948, 2.824, 9.149], [5.39, 6.36, 11.611], [3.577, 5.791, 7.156], [3.63, 7.337, 15.941], [9.646, 9.429, 8.089], [1.666, 3.479, 5.229], [8.961, 7.944, 10.07], [0.365, 2.667, 7.327], [-0.067, 4.232, 12.295], [2.586, 7.29, 10.446], [6.63, 6.561, 6.959], [2.725, 1.775, 6.85], [2.504, 6.864, 6.557], [7.392, 6.573, 8.404], [2.915, 1.836, 12.108], [1.625, 1.169, 11.366], [6.462, 3.867, 13.122], [6.426, 0.661, 8.531], [5.735, 0.752, 10.017], [9.08, 4.171, 11.412], [10.016, 9.482, 6.52], [9.395, 3.806, 5.456], [9.073, 2.968, 10.315], [8.853, 5.435, 10.432], [3.403, 8.722, 15.084], [0.58, 0.2, 6.338], [5.939, 2.539, 12.31], [1.262, 1.297, 7.34], [8.175, 3.65, 7.769], [7.003, 2.709, 5.53], [6.472, 3.197, 9.833], [4.54, 5.535, 10.515], [0.353, 3.848, 6.18], [1.536, 0.612, 8.769], [5.041, 6.431, 7.248], [3.888, 2.358, 10.878], [3.737, 4.37, 6.41], [3.216, 8.413, 11.412], [5.783, 1.675, 5.839], [3.136, 2.977, 5.845], [7.961, 4.011, 12.551], [4.432, 2.27, 5.112], [1.868, 4.168, 15.85], [7.929, 3.869, 6.183], [2.994, 5.782, 10.115], [1.74, 10.504, 10.241], [6.676, 9.743, 7.796], [6.801, 7.912, 6.054], [5.627, 1.62, 7.474], [6.175, 0.134, 5.397], [4.601, 7.741, 11.998], [0.434, 5.36, 6.797], [0.163, 8.031, 6.104], [10.235, 8.526, 9.285], [0.56, 9.396, 10.364], [5.517, 5.215, 12.787], [3.194, 9.762, 10.477], [0.928, 6.899, 7.01], [2.892, 5.455, 8.587], [7.207, 5.324, 6.072], [5.508, 2.216, 10.763], [1.5, 4.591, 12.385], [1.954, 4.815, 10.868], [2.21, 8.718, 12.606], [7.531, 2.336, 19.387], [0.636, 0.087, 21.422], [9.38, 8.192, 23.432], [5.895, 1.336, 19.8], [2.589, 2.955, 17.396], [2.383, 1.504, 21.906], [9.449, 1.533, 19.619], [6.37, 3.94, 19.843], [5.885, 0.134, 23.377], [1.496, 0.358, 15.005], [9.381, 6.752, 21.909], [2.441, 0.974, 17.545], [2.225, 6.751, 19.813], [4.743, 4.695, 19.089], [4.132, 7.867, 21.618], [9.464, 6.465, 19.741], [0.882, 0.423, 19.126], [5.576, 6.54, 19.785], [4.133, 9.34, 23.007], [7.644, 5.339, 21.423], [2.382, 0.135, 23.378], [7.629, 7.865, 21.621], [0.392, 5.535, 15.707], [7.988, 9.587, 16.837], [5.277, 9.329, 19.208], [5.879, 8.193, 23.435], [4.132, 2.618, 21.615], [5.884, 5.383, 23.378], [4.133, 4.09, 23.006], [9.484, 2.835, 17.258], [8.655, 4.073, 18.669], [9.385, 5.384, 23.382], [2.383, 5.385, 23.38], [2.383, 8.195, 23.433], [7.644, 0.087, 21.423], [0.635, 5.337, 21.423], [9.385, 0.133, 23.38], [9.365, 8.083, 17.691], [-0.057, 9.232, 18.786], [7.633, 2.616, 21.62], [4.979, 0.222, 17.051], [9.583, 4.039, 15.78], [0.179, 6.288, 17.551], [0.632, 7.865, 21.622], [6.131, 5.218, 17.589], [0.818, 5.342, 19.255], [2.381, 6.755, 21.907], [5.88, 6.754, 21.909], [0.633, 9.34, 23.008], [5.983, 7.859, 15.784], [4.499, 2.796, 18.123], [-0.322, 6.759, 14.09], [4.137, 0.091, 21.422], [9.384, 2.943, 23.43], [7.633, 9.339, 23.008], [5.881, 2.944, 23.431], [0.635, 2.616, 21.618], [0.635, 4.089, 23.007], [7.558, 5.707, 19.263], [2.385, 2.943, 23.432], [8.729, 6.895, 15.97], [4.129, 0.638, 18.972], [5.882, 1.506, 21.907], [2.758, 4.649, 18.625], [0.662, 3.431, 18.247], [7.636, 4.089, 23.007], [3.773, 8.042, 19.416], [2.625, 9.606, 19.287], [6.167, 8.94, 17.405], [9.384, 1.502, 21.906], [4.134, 5.34, 21.421], [7.538, 7.571, 18.323], [0.173, 0.13, 15.7], [8.476, 8.58, 13.957], [0.063, 9.09, 15.939], [5.806, 2.189, 16.182], [9.5, 0.694, 14.883], [-0.01, 0.919, 17.067], [7.737, 10.205, 14.925], [2.444, 1.627, 19.854], [2.032, 6.881, 15.85], [3.394, 4.295, 14.581], [7.608, 6.228, 13.948], [3.788, 2.536, 15.61], [7.546, 2.102, 17.356], [1.45, 8.109, 14.264], [6.218, 3.765, 14.745], [6.147, 0.785, 14.887], [4.313, 5.937, 15.372], [2.365, 3.241, 12.874], [3.617, 0.367, 15.129], [6.371, 5.897, 15.687], [4.066, 7.597, 17.489], [8.682, 7.163, 14.428]]}, "run_times": ["melt and quench of 2 cells with the learned potential PET-MAD, 64 runs (166 atoms): 2,189 to 5,757 s each on 4 vCPUs (AMD EPYC, Intel Xeon).", "r²SCAN relaxation, 128 runs (166 atoms): 149 to 872 s each on 16 vCPUs (AMD EPYC, Intel Xeon).", "HSE06 single point, 4 runs (166 atoms): 520 to 951 s each on 16 vCPUs (AMD EPYC, Intel Xeon)."]}